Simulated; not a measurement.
{"formula": "CaCoGe2O6", "space_group": "C2/c", "property": "shifts of the vibrations at Γ with pressure", "method": {"name": "harmonic modes at Γ, from force constants by displacements in r²SCAN+U, in cells with 2% less and more volume, with the shape and atoms relaxed, in the same magnetic order", "program": "The DFT code, with our own scripts for the modes and their slopes", "known_error": "We haven't tested a magnet's slopes against measurement, but in 14 insulators without moments, half of 62 measured slopes, all under 10 cm⁻¹ per GPa, were met within 0.4."}, "notes": ["A Grüneisen parameter is −d ln ν/d ln V, and a slope is that times the frequency over the bulk modulus, both at zero pressure and 0 K.", "In our tests, two codes' Grüneisen parameters differed by up to 0.15 for lines above 170 cm⁻¹, and mostly by up to 0.4 for those from 90 to 150, and none under 90 was compared. For a line near 90 cm⁻¹ that pressure softens fast, they were −5.9 and −4.4.", "Polar modes are taken at their transverse frequencies.", "The cell's angles change too, so the axes' changes needn't add up to the volume's.", "The remaining notes are on the crystal's structure and ground state.", "In our tests on oxides, the gap in r²SCAN with a U missed measured ones by 0.5 eV on average, and was about as often too wide as too narrow.", "r²SCAN+U can choose the wrong magnetic order, or give one to a crystal that really has none."], "structure": {"cell": {"a": 10.163, "b": 8.946, "c": 5.452, "beta": 105.04}, "sites": [["Ca", "4e", 0, 0.1964, 0.25], ["Co", "4e", 0, 0.5907, 0.25], ["Ge", "8f", 0.2154, 0.0984, 0.7717], ["O", "8f", 0.1089, 0.4072, 0.1362], ["O", "8f", 0.1367, 0.2631, 0.6553], ["O", "8f", 0.1413, 0.0293, 0.0144]], "relaxed_in": "r²SCAN+U (U = 2.3 eV on Co)", "starting_structure": "a calculated one from the Materials Project"}, "values": {"highest_mode_slope_cm-1_per_GPa": 3.3, "highest_mode_gruneisen_parameter": 0.41, "least_gruneisen_parameter_of_modes_from_50_cm-1": 0.0, "modes": [{"frequency_cm-1": 92, "symmetry": "Ag", "allowed_in": "Raman", "gruneisen_parameter": 2.7, "slope_cm-1_per_GPa": 2.4, "kinetic_energy_and_motion": "Ge 62%, O 37%"}, {"frequency_cm-1": 97, "symmetry": "Bg", "allowed_in": "Raman", "gruneisen_parameter": 0.1, "slope_cm-1_per_GPa": 0.1, "kinetic_energy_and_motion": "Ge 59%, O 20%, Ca 16%"}, {"frequency_cm-1": 124, "symmetry": "Bu", "allowed_in": "infrared", "gruneisen_parameter": 0.6, "slope_cm-1_per_GPa": 0.7, "kinetic_energy_and_motion": "O 34%, Co 30%, Ca 18%"}, {"frequency_cm-1": 142, "symmetry": "Bu", "allowed_in": "infrared", "gruneisen_parameter": 2.8, "slope_cm-1_per_GPa": 3.8, "kinetic_energy_and_motion": "Ca 34%, Ge 24%, O 22%"}, {"frequency_cm-1": 143, "symmetry": "Ag", "allowed_in": "Raman", "gruneisen_parameter": 1.1, "slope_cm-1_per_GPa": 1.4, "kinetic_energy_and_motion": "Ge 49%, Ca 28%, O 21%"}, {"frequency_cm-1": 143, "symmetry": "Bg", "allowed_in": "Raman", "gruneisen_parameter": 0.9, "slope_cm-1_per_GPa": 1.3, "kinetic_energy_and_motion": "O 43%, Co 31%, Ge 17%"}, {"frequency_cm-1": 149, "symmetry": "Bg", "allowed_in": "Raman", "gruneisen_parameter": 3.0, "slope_cm-1_per_GPa": 4.2, "kinetic_energy_and_motion": "Ca 58%, Co 16%"}, {"frequency_cm-1": 150, "symmetry": "Au", "allowed_in": "infrared", "gruneisen_parameter": 0.0, "slope_cm-1_per_GPa": 0.0, "kinetic_energy_and_motion": "O 35%, Co 33%, Ge 31%"}, {"frequency_cm-1": 157, "symmetry": "Ag", "allowed_in": "Raman", "gruneisen_parameter": 0.5, "slope_cm-1_per_GPa": 0.7, "kinetic_energy_and_motion": "Co 46%, Ge 27%, O 20%"}, {"frequency_cm-1": 163, "symmetry": "Bg", "allowed_in": "Raman", "gruneisen_parameter": 1.4, "slope_cm-1_per_GPa": 2.1, "kinetic_energy_and_motion": "Ca 47%, Co 20%, O 19%"}, {"frequency_cm-1": 186, "symmetry": "Au", "allowed_in": "infrared", "gruneisen_parameter": 2.27, "slope_cm-1_per_GPa": 4.0, "kinetic_energy_and_motion": "Ca 56%, Ge 28%"}, {"frequency_cm-1": 187, "symmetry": "Ag", "allowed_in": "Raman", "gruneisen_parameter": 1.56, "slope_cm-1_per_GPa": 2.8, "kinetic_energy_and_motion": "O 70%, Ge 16%"}, {"frequency_cm-1": 200, "symmetry": "Bg", "allowed_in": "Raman", "gruneisen_parameter": 0.84, "slope_cm-1_per_GPa": 1.6, "kinetic_energy_and_motion": "Co 57%, Ge 26%, O 15%"}, {"frequency_cm-1": 202, "symmetry": "Bu", "allowed_in": "infrared", "gruneisen_parameter": 0.76, "slope_cm-1_per_GPa": 1.5, "kinetic_energy_and_motion": "O 52%, Ge 21%, Co 16%"}, {"frequency_cm-1": 221, "symmetry": "Bu", "allowed_in": "infrared", "gruneisen_parameter": 1.53, "slope_cm-1_per_GPa": 3.2, "kinetic_energy_and_motion": "O 48%, Co 32%"}, {"frequency_cm-1": 230, "symmetry": "Bu", "allowed_in": "infrared", "gruneisen_parameter": 0.75, "slope_cm-1_per_GPa": 1.6, "kinetic_energy_and_motion": "Ca 35%, O 24%, Co 21%"}, {"frequency_cm-1": 235, "symmetry": "Ag", "allowed_in": "Raman", "gruneisen_parameter": 2.23, "slope_cm-1_per_GPa": 5.0, "kinetic_energy_and_motion": "Co 33%, Ca 26%, O 24%"}, {"frequency_cm-1": 240, "symmetry": "Au", "allowed_in": "infrared", "gruneisen_parameter": 0.89, "slope_cm-1_per_GPa": 2.0, "kinetic_energy_and_motion": "O 48%, Ge 35%"}, {"frequency_cm-1": 245, "symmetry": "Bg", "allowed_in": "Raman", "gruneisen_parameter": 1.29, "slope_cm-1_per_GPa": 3.0, "kinetic_energy_and_motion": "Ge 37%, O 36%, Co 21%"}, {"frequency_cm-1": 255, "symmetry": "Au", "allowed_in": "infrared", "gruneisen_parameter": 1.33, "slope_cm-1_per_GPa": 3.2, "kinetic_energy_and_motion": "O 43%, Ge 28%, Co 23%"}, {"frequency_cm-1": 258, "symmetry": "Bu", "allowed_in": "infrared", "gruneisen_parameter": 1.94, "slope_cm-1_per_GPa": 4.8, "kinetic_energy_and_motion": "O 43%, Ca 38%, Ge 16%"}, {"frequency_cm-1": 265, "symmetry": "Ag", "allowed_in": "Raman", "gruneisen_parameter": 0.92, "slope_cm-1_per_GPa": 2.3, "kinetic_energy_and_motion": "Ge 45%, O 32%"}, {"frequency_cm-1": 279, "symmetry": "Bg", "allowed_in": "Raman", "gruneisen_parameter": 1.59, "slope_cm-1_per_GPa": 4.2, "kinetic_energy_and_motion": "O 77%"}, {"frequency_cm-1": 284, "symmetry": "Au", "allowed_in": "infrared", "gruneisen_parameter": 0.69, "slope_cm-1_per_GPa": 1.9, "kinetic_energy_and_motion": "O 41%, Ge 39%"}, {"frequency_cm-1": 289, "symmetry": "Bg", "allowed_in": "Raman", "gruneisen_parameter": 1.1, "slope_cm-1_per_GPa": 3.0, "kinetic_energy_and_motion": "O 32%, Ge 30%, Ca 29%"}, {"frequency_cm-1": 293, "symmetry": "Bu", "allowed_in": "infrared", "gruneisen_parameter": 1.46, "slope_cm-1_per_GPa": 4.1, "kinetic_energy_and_motion": "O 41%, Ca 24%, Ge 18%"}, {"frequency_cm-1": 296, "symmetry": "Ag", "allowed_in": "Raman", "gruneisen_parameter": 1.37, "slope_cm-1_per_GPa": 3.9, "kinetic_energy_and_motion": "O 85%"}, {"frequency_cm-1": 302, "symmetry": "Bg", "allowed_in": "Raman", "gruneisen_parameter": 0.99, "slope_cm-1_per_GPa": 2.9, "kinetic_energy_and_motion": "O 59%, Ca 15%"}, {"frequency_cm-1": 319, "symmetry": "Au", "allowed_in": "infrared", "gruneisen_parameter": 0.59, "slope_cm-1_per_GPa": 1.8, "kinetic_energy_and_motion": "O 91%"}, {"frequency_cm-1": 330, "symmetry": "Ag", "allowed_in": "Raman", "gruneisen_parameter": 1.1, "slope_cm-1_per_GPa": 3.5, "kinetic_energy_and_motion": "O 93%"}, {"frequency_cm-1": 344, "symmetry": "Bu", "allowed_in": "infrared", "gruneisen_parameter": 0.88, "slope_cm-1_per_GPa": 2.9, "kinetic_energy_and_motion": "O 76%"}, {"frequency_cm-1": 349, "symmetry": "Bg", "allowed_in": "Raman", "gruneisen_parameter": 1.18, "slope_cm-1_per_GPa": 3.9, "kinetic_energy_and_motion": "O 82%"}, {"frequency_cm-1": 368, "symmetry": "Bu", "allowed_in": "infrared", "gruneisen_parameter": 0.89, "slope_cm-1_per_GPa": 3.1, "kinetic_energy_and_motion": "O 85%"}, {"frequency_cm-1": 369, "symmetry": "Au", "allowed_in": "infrared", "gruneisen_parameter": 0.87, "slope_cm-1_per_GPa": 3.1, "kinetic_energy_and_motion": "O 82%"}, {"frequency_cm-1": 380, "symmetry": "Bu", "allowed_in": "infrared", "gruneisen_parameter": 1.06, "slope_cm-1_per_GPa": 3.9, "kinetic_energy_and_motion": "O 85%"}, {"frequency_cm-1": 386, "symmetry": "Ag", "allowed_in": "Raman", "gruneisen_parameter": 0.83, "slope_cm-1_per_GPa": 3.1, "kinetic_energy_and_motion": "O 88%"}, {"frequency_cm-1": 399, "symmetry": "Au", "allowed_in": "infrared", "gruneisen_parameter": 0.59, "slope_cm-1_per_GPa": 2.2, "kinetic_energy_and_motion": "O 77%, Ge 18%"}, {"frequency_cm-1": 416, "symmetry": "Bg", "allowed_in": "Raman", "gruneisen_parameter": 0.66, "slope_cm-1_per_GPa": 2.6, "kinetic_energy_and_motion": "O 78%"}, {"frequency_cm-1": 432, "symmetry": "Ag", "allowed_in": "Raman", "gruneisen_parameter": 0.93, "slope_cm-1_per_GPa": 3.8, "kinetic_energy_and_motion": "O 88%"}, {"frequency_cm-1": 438, "symmetry": "Au", "allowed_in": "infrared", "gruneisen_parameter": 0.86, "slope_cm-1_per_GPa": 3.6, "kinetic_energy_and_motion": "O 93%"}, {"frequency_cm-1": 445, "symmetry": "Bg", "allowed_in": "Raman", "gruneisen_parameter": 0.75, "slope_cm-1_per_GPa": 3.2, "kinetic_energy_and_motion": "O 88%"}, {"frequency_cm-1": 486, "symmetry": "Au", "allowed_in": "infrared", "gruneisen_parameter": 1.02, "slope_cm-1_per_GPa": 4.7, "kinetic_energy_and_motion": "O 80%, Ge 20%"}, {"frequency_cm-1": 496, "symmetry": "Bu", "allowed_in": "infrared", "gruneisen_parameter": 0.75, "slope_cm-1_per_GPa": 3.5, "kinetic_energy_and_motion": "O 73%, Ge 25%"}, {"frequency_cm-1": 510, "symmetry": "Bg", "allowed_in": "Raman", "gruneisen_parameter": 0.89, "slope_cm-1_per_GPa": 4.3, "kinetic_energy_and_motion": "O 71%, Ge 29%"}, {"frequency_cm-1": 542, "symmetry": "Ag", "allowed_in": "Raman", "gruneisen_parameter": 0.75, "slope_cm-1_per_GPa": 3.9, "kinetic_energy_and_motion": "O 80%, Ge 18%"}, {"frequency_cm-1": 709, "symmetry": "Bu", "allowed_in": "infrared", "gruneisen_parameter": 0.28, "slope_cm-1_per_GPa": 1.9, "kinetic_energy_and_motion": "O 92%; stretches Ge–O"}, {"frequency_cm-1": 712, "symmetry": "Ag", "allowed_in": "Raman", "gruneisen_parameter": 0.29, "slope_cm-1_per_GPa": 2.0, "kinetic_energy_and_motion": "O 92%; stretches Ge–O"}, {"frequency_cm-1": 743, "symmetry": "Bg", "allowed_in": "Raman", "gruneisen_parameter": 0.76, "slope_cm-1_per_GPa": 5.4, "kinetic_energy_and_motion": "O 88%; stretches Ge–O"}, {"frequency_cm-1": 745, "symmetry": "Au", "allowed_in": "infrared", "gruneisen_parameter": 0.79, "slope_cm-1_per_GPa": 5.6, "kinetic_energy_and_motion": "O 89%; stretches Ge–O"}, {"frequency_cm-1": 763, "symmetry": "Bu", "allowed_in": "infrared", "gruneisen_parameter": 0.81, "slope_cm-1_per_GPa": 5.9, "kinetic_energy_and_motion": "O 81%, Ge 19%; stretches Ge–O"}, {"frequency_cm-1": 792, "symmetry": "Ag", "allowed_in": "Raman", "gruneisen_parameter": 0.69, "slope_cm-1_per_GPa": 5.2, "kinetic_energy_and_motion": "O 81%, Ge 19%; stretches Ge–O"}, {"frequency_cm-1": 796, "symmetry": "Bg", "allowed_in": "Raman", "gruneisen_parameter": 0.68, "slope_cm-1_per_GPa": 5.2, "kinetic_energy_and_motion": "O 83%, Ge 17%; stretches Ge–O"}, {"frequency_cm-1": 809, "symmetry": "Au", "allowed_in": "infrared", "gruneisen_parameter": 0.54, "slope_cm-1_per_GPa": 4.1, "kinetic_energy_and_motion": "O 88%; stretches Ge–O"}, {"frequency_cm-1": 815, "symmetry": "Bu", "allowed_in": "infrared", "gruneisen_parameter": 0.59, "slope_cm-1_per_GPa": 4.6, "kinetic_energy_and_motion": "O 88%; stretches Ge–O"}, {"frequency_cm-1": 829, "symmetry": "Ag", "allowed_in": "Raman", "gruneisen_parameter": 0.64, "slope_cm-1_per_GPa": 5.1, "kinetic_energy_and_motion": "O 91%; stretches Ge–O"}, {"frequency_cm-1": 834, "symmetry": "Bg", "allowed_in": "Raman", "gruneisen_parameter": 0.34, "slope_cm-1_per_GPa": 2.7, "kinetic_energy_and_motion": "O 96%; stretches Ge–O"}, {"frequency_cm-1": 835, "symmetry": "Au", "allowed_in": "infrared", "gruneisen_parameter": 0.41, "slope_cm-1_per_GPa": 3.3, "kinetic_energy_and_motion": "O 92%; stretches Ge–O"}], "bulk_modulus_GPa": 105, "percent_change_of_axes_for_1_percent_of_volume": {"a": 0.27, "b": 0.48, "c": 0.34}}, "ground_state": {"method": "r²SCAN+U", "program": "dft", "energy_above_hull_meV_per_atom": 0, "magnetic_order": "antiferromagnetic"}, "notes_on_the_results": {"notes": ["A separate calculation of its harmonic spectrum, by frozen waves, found no imaginary mode at its own wavevectors."]}, "run_times": {"this_property": ["r²SCAN+U relaxation in a fixed cell, 9 runs (40 atoms, 84 k-points, spin-polarised): from 55 s (2 steps) to 4.4 min (5 steps) on 16 vCPUs (AMD EPYC), summing to 15 min.", "r²SCAN+U finite-difference Γ-point phonons with their ground state, 3 runs (40 atoms, 45 k-points, spin-polarised): 42 to 81 min each on 16 vCPUs, summing to 2.9 h.", "Together these used 50 vCPU-hours."]}}